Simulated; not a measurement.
{"formula": "Ta2RuPd6", "space_group": "C2/m", "property": "relaxed structure and formation energy", "method": {"name": "r²SCAN", "program": "dft", "known_error": "On alloys and other crystals with few anions or none in our tests, it missed measured formation enthalpies by 0.05 eV per atom and volumes by 1.5% on average. Its competing phases and elements may have used any of our builds. Put on one zero, their energies agreed within 0.13 meV per atom in nine of ten, but about one magnetic run in fifty ended in another state."}, "notes": ["A learned potential took the relaxation's first steps, and DFT finished it. No distortion of lower symmetry was looked for, except any that an order of spins or orbitals brings, so the crystal may be unstable against one.", "The values with spin–orbit coupling rest on a further run, with no atom moved. All the others leave it out.", "The hull is built from a list of measured and predicted phases of these elements, in the same method. Most of those were relaxed by a learned potential and then loosely by DFT, which in a few left the potential's cell as it was.", "In our tests the cohesive energies of 22 transition metals missed by 0.4 eV per atom on average, and a compound carries its elements' errors in proportion.", "The states at the Fermi level are averaged over about 0.1 eV.", "A label such as Pd1 counts that element's sites, in the structure's order.", "The formation energy is relative to bcc Ta, hcp Ru and fcc Pd (ferromagnetic in r²SCAN, unlike the real metal; the moments lower that metal by about 10 meV per Pd atom).", "Our list of phases has no other structure of this formula, so none was compared."], "values": {"formation_energy_eV_per_atom": -0.355, "energy_above_hull_meV_per_atom": 73, "cohesive_energy_eV_per_atom": 5.56, "band_gap_eV": 0.0, "states_at_fermi_level_per_eV_per_atom": 0.71, "unenhanced_sommerfeld_coefficient_mJ_per_K2_per_mol_of_atoms": 1.68, "density_g_per_cm3": 13.39, "volume_Å3_per_atom": 15.18, "magnetic_order": "none", "formation_energy_with_spin_orbit_eV_per_atom": -0.355, "band_gap_with_spin_orbit_eV": 0.0, "states_at_fermi_level_with_spin_orbit_per_eV_per_atom": 0.71, "dimensions_of_bonding": 3, "is_polar": false, "nearest_neighbours_Å": {"Ta–Ru": 2.65, "Ta–Pd": 2.66, "Pd–Pd": 2.69}, "neighbours": {"Ta": "2 Ru at 2.65 Å, 9 Pd at 2.66 to 2.89 Å and 1 Ta at 3.12 Å [cuboctahedron]", "Ru": "4 Ta at 2.65 Å and 8 Pd (4 at 2.76 and 4 at 2.80 Å) [cuboctahedron]", "Pd1": "7 Pd at 2.69 to 2.89 Å, 4 Ta (2 at 2.79 and 2 at 2.84 Å) and 1 Ru at 2.80 Å [cuboctahedron]", "Pd2": "3 Ta (2 at 2.71 and 1 at 2.89 Å), 8 Pd at 2.74 to 2.85 Å and 1 Ru at 2.80 Å [cuboctahedron]", "Pd3": "2 Ta at 2.66 and 2.75 Å, 8 Pd at 2.76 to 2.89 Å and 2 Ru at 2.76 Å [cuboctahedron]"}, "shortest_distances_of_other_pairs_Å": {"Ru–Ru": 3.83}, "lowest_mixture_of_other_formulas": [{"formula": "TaPd3", "space_group": "I4/mmm", "share_of_atoms": 0.889, "formation_energy_eV_per_atom": -0.481, "structure_is_from": "the Materials Project"}, {"formula": "Ru", "share_of_atoms": 0.111}], "energy_above_that_mixture_meV_per_atom": 73}, "structure": {"cell": {"a": 12.021, "b": 3.834, "c": 6.258, "beta": 108.66}, "sites": [["Ta", "4i", 0.4429, 0, 0.6916], ["Ru", "2a", 0, 0, 0], ["Pd", "4i", 0.1054, 0, 0.6614], ["Pd", "4i", 0.2198, 0, 0.3352], ["Pd", "4i", 0.3343, 0, 0.0003]], "relaxed_in": "r²SCAN", "before_relaxation": {"source": "a calculated one from the Alexandria database", "space_group": "C2/m", "cell": {"a": 12.109, "b": 3.878, "c": 6.306, "beta": 108.65}, "sites": [["Ta", "4i", 0.443, 0, 0.6908], ["Ru", "2a", 0, 0, 0], ["Pd", "4i", 0.1052, 0, 0.6618], ["Pd", "4i", 0.2196, 0, 0.3355], ["Pd", "4i", 0.3347, 0, 0]]}}, "notes_on_the_results": {"notes": ["No lower state came from starting with parallel or opposed spins."]}, "run_times": {"relaxation_and_ground_state": ["The learned potential PET-MAD, first guess at the structure, which DFT may not use (9 atoms): 14 s on 4 vCPUs (AMD EPYC).", "r²SCAN single point, 6 runs (9 atoms): from 13 s (243 k-points, light settings) to 31 s (72 k-points, spin-polarised) on 4 vCPUs (Intel Xeon), summing to 2.1 min.", "r²SCAN single point, 8 runs: from 6 s (9 atoms, 243 k-points, spin-polarised, light settings) to 45 s (18 atoms, 144 k-points, spin-polarised, light settings) on 16 vCPUs, summing to 2.9 min.", "r²SCAN relaxation (9 atoms, 288 k-points, 5 steps): 7 s on 16 vCPUs (AMD EPYC).", "r²SCAN single point with band energies (9 atoms, 360 k-points, bands at 463 k-points): 12 s on 16 vCPUs (AMD EPYC).", "r²SCAN single point with density of states (9 atoms, 196 k-points, 1,568-point k-mesh for the density of states): 17 s on 16 vCPUs (Intel Xeon).", "r²SCAN+SOC single point with density of states (9 atoms, 196 k-points, 1,568-point k-mesh for the density of states): 89 s on 16 vCPUs (Intel Xeon).", "Together these used 89 vCPU-minutes."]}}